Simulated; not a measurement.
{"formula": "Ru(TeO3)2", "space_group": "P2_1/c", "property": "refractive index and optical absorption", "method": {"name": "r²SCAN by independent particles, moved to HSE06's gap, without excitons, local fields, phonons or spin–orbit coupling", "program": "dft", "known_error": "We have no test on magnets, and in our tests on 54 other crystals with direct gaps over 1.2 eV, it missed the refractive index measured below the gap by 3% on average."}, "notes": ["Spin–orbit coupling, which is left out, may change the gap and this spectrum.", "The onsets share the error of HSE06's gap. In our one test on a magnet of a 4d or 5d metal HSE06's gap was about 2 eV wider than the measured one, and in 44 magnetic insulators of 3d metals it missed by 0.7 eV on average.", "The remaining notes are on the crystal's structure and ground state.", "The magnetic orders were compared without spin–orbit coupling, which is strong on Ru, and can change which is lowest.", "r²SCAN can choose the wrong magnetic order, or give one to a crystal that really has none."], "caution": "Some of these results are doubtful; see the notes after them.", "values": {"refractive_index_at_long_wavelengths": 2.15, "electronic_permittivity": 4.62, "refractive_index_at_589_nm": 2.39, "refractive_index_at_589_nm_by_polarisation": {"perpendicular to the ab plane": 2.35, "along b": 2.38, "along a": 2.44}, "birefringence_at_long_wavelengths": 0.132, "birefringence_at_589_nm": 0.092, "abbe_number": null, "onset_of_direct_absorption_at_1_per_μm_eV": 2.14, "onset_above_band_gap_eV": 0.05, "onset_of_direct_absorption_at_10_per_μm_eV": 3.07, "direct_absorption_at_589_nm_per_μm": 0.24, "efficiency_of_an_ideal_solar_cell_0.5_μm_thick_by_direct_absorption_percent": 16.9}, "structure": {"cell": {"a": 5.402, "b": 7.105, "c": 9.17, "beta": 123.76}, "sites": [["Ru", "2a", 0, 0, 0], ["Te", "4e", 0.3122, 0.1585, 0.7903], ["O", "4e", 0.1869, 0.0881, 0.2468], ["O", "4e", 0.2757, 0.7145, 0.5845], ["O", "4e", 0.3067, 0.1516, -0.0032]], "relaxed_in": "r²SCAN", "starting_structure": "a calculated one from the Open Quantum Materials Database"}, "ground_state": {"method": "r²SCAN", "program": "dft", "energy_above_hull_meV_per_atom": 39, "magnetic_order": "antiferromagnetic"}, "notes_on_the_results": {"notes": ["Every transition is moved up by 1.40 eV, which makes the least direct gap 2.09 eV, as in HSE06. That is also its band gap.", "The transition across r²SCAN's least direct gap is forbidden or nearly so: its Kane energy 2|p|²/m is under 0.01 eV. The first transition at that point whose mean Kane energy is 1 eV or more lies 2.81 eV higher.", "The polarisations' onsets lie close together: their spread, from where one reaches 1 per μm to where all do, is 0.04 eV.", "Up to 9 eV, the mean ε₂, smoothed by 0.1 eV, has peaks of 0.92 at 2.3 eV, 2.1 at 3.2 eV, 3.7 at 5.0 eV and 6.1 at 7.9 eV.", "Light of 589 nm lies above the direct gap, so the index there is the real part of a complex one, which we haven't tested and which can change fast with the wavelength. The mean index doesn't rise from 656 nm to 486, where it is 2.27 and 2.18, so it has no Abbe number.", "Sunlight (AM1.5G) offers 12.7 mA/cm² above the band gap of 2.09 eV, of which a film 500 nm thick on a mirror, with no reflection at its front, absorbs 10.3. With only the radiative loss of a perfect absorber with that gap, a film's efficiency would be 16.9%. That is as uncertain as the absorption near the edge.", "The shift exceeds the gap that it corrects, so the strength of the absorption near the edge is uncertain. Where that absorption is strong, the index is uncertain too, even at long wavelengths. In a magnet one shift for all transitions is crude, and those within an ion's own shell, which colour many such crystals, are missing. If p, d or f levels of Te form a band edge, spin–orbit coupling mixes them, which can brighten a weak or forbidden transition, though not one that parity forbids.", "The remaining notes are on the crystal's structure and ground state.", "Without a U, the gap in r²SCAN of a compound with moments on an open d shell can be several times too narrow."]}, "run_times": {"this_property": ["HSE06 single point with band energies (36 atoms, 18 k-points, bands at 7 k-points, spin-polarised): 65 s on 32 vCPUs (AMD EPYC).", "r²SCAN single point with independent-particle optics (36 atoms, 72 k-points, 307 bands, k·p interpolation between the k-points, spin-polarised): 2.6 min on 16 vCPUs (AMD EPYC).", "r²SCAN single point with independent-particle optics (36 atoms, 72 k-points, 1 k-point for the optics, 68 empty bands, spin-polarised): 62 s on 16 vCPUs (AMD EPYC).", "Together these used 93 vCPU-minutes."]}}